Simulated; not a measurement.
{"formula": "Ca(HSeO3)2·H2O", "space_group": "P-1", "property": "dielectric response", "method": {"name": "r²SCAN perturbation theory, at 0 K", "program": "dft"}, "notes": ["Any group that turns in the real crystal, and would add to the static permittivity, is held here in one orientation.", "The indices and the reflectance, at normal incidence, hold well below the gap and above the vibrations, and the polarisability is by Clausius and Mossotti's relation. A single permittivity is a mean over directions, and the single index and the reflectance follow from the mean electronic permittivity. The principal indices are listed lowest first, and the birefringence is their spread.", "Tensors have x along a and y in the plane of a and b, and a Born tensor is that of the atom at its site's listed position, with a row for each direction of the field. An element's sites are numbered in the structure's order.", "The listed frequencies are harmonic, at Γ and transverse, with each degenerate set given once. Stability away from Γ wasn't calculated.", "The remaining notes are on the crystal's structure and ground state.", "The gap in r²SCAN is typically 20 to 30% too narrow, by our tests."], "caution": "Some of these results are doubtful; see the notes after them.", "values": {"static_permittivity": 6.21, "electronic_permittivity": 2.84, "ionic_permittivity": 3.37, "refractive_index": 1.68, "principal_refractive_indices": [1.653, 1.671, 1.727], "birefringence": 0.074, "reflectance_below_the_gap": 0.065, "electronic_polarisability_Å3_per_formula_unit": 14.9, "static_permittivity_tensor": [[5.23, -0.14, 0.11], [-0.14, 6.46, 0.04], [0.11, 0.04, 6.93]], "electronic_permittivity_tensor": [[2.75, -0.04, -0.02], [-0.04, 2.97, -0.03], [-0.02, -0.03, 2.79]], "born_charges_e": [{"site": "Ca", "mean": 2.59, "tensor": [[2.56, -0.07, 0.09], [0, 2.69, 0.03], [0.13, 0.06, 2.53]]}, {"site": "H1", "mean": 0.71, "tensor": [[0.65, 0.41, -0.11], [0.77, 1.26, -0.23], [-0.3, -0.36, 0.22]]}, {"site": "H2", "mean": 0.58, "tensor": [[0.81, 0.29, -0.39], [0.16, 0.37, -0.08], [-0.29, -0.18, 0.57]]}, {"site": "H3", "mean": 0.57, "tensor": [[0.48, -0.27, 0.12], [-0.32, 0.87, -0.22], [0.04, -0.09, 0.35]]}, {"site": "H4", "mean": 0.81, "tensor": [[0.28, -0.07, -0.22], [-0.25, 0.72, 0.64], [-0.5, 0.67, 1.42]]}, {"site": "Se1", "mean": 2.73, "tensor": [[1.97, -0.56, -0.25], [-0.59, 2.95, -0.26], [-0.18, -0.11, 3.27]]}, {"site": "Se2", "mean": 2.43, "tensor": [[2.7, 0.21, 0.56], [0.16, 2.86, 0.07], [0.51, -0.2, 1.73]]}, {"site": "O1", "mean": -1.54, "tensor": [[-1.86, 0.21, -0.05], [0.77, -1.45, 0.21], [-0.13, 0.12, -1.33]]}, {"site": "O2", "mean": -1.49, "tensor": [[-0.86, -0.2, 0.01], [-0.51, -1.58, 0.36], [0.49, 0.61, -2.02]]}, {"site": "O3", "mean": -1.64, "tensor": [[-0.99, 0.24, 0.23], [-0.29, -2.46, -0.23], [0.05, -0.36, -1.47]]}, {"site": "O4", "mean": -1.48, "tensor": [[-1.48, 0.39, 0.22], [0.67, -2.06, -0.29], [-0.16, 0.27, -0.91]]}, {"site": "O5", "mean": -1.61, "tensor": [[-1.49, -0.49, 0.42], [-0.8, -2.04, 0.62], [0.15, 0.14, -1.29]]}, {"site": "O6", "mean": -1.15, "tensor": [[-1.03, 0.02, 0.18], [0.17, -1.12, -0.13], [0.28, -0.18, -1.31]]}, {"site": "O7", "mean": -1.51, "tensor": [[-1.75, -0.11, -0.8], [0.05, -1.01, -0.49], [-0.09, -0.41, -1.76]]}], "infrared_active_frequencies_cm-1": [77, 95, 99, 126, 146, 153, 168, 170, 182, 203, 210, 225, 253, 287, 291, 328, 366, 389, 425, 437, 460, 590, 621, 643, 676, 734, 775, 786, 826, 855, 865, 1124, 1211, 1329, 1694, 2449, 2998, 3368, 3472], "permittivity_that_each_adds": [0.09, 0.09, 0.06, 0.01, 0.01, 0.04, 0.01, 0.17, 0.22, 0.23, 0.18, 0.55, 0.24, 0.31, 0.15, 0.13, 0.02, 0.02, 0.11, 0.01, 0.07, 0.02, 0.08, 0.05, 0.0, 0.11, 0.09, 0.05, 0.04, 0.05, 0.01, 0.01, 0.01, 0.01, 0.01, 0.07, 0.03, 0.01, 0.01], "other_optical_frequencies_cm-1": [72, 83, 91, 102, 112, 118, 131, 139, 152, 170, 181, 190, 206, 216, 222, 243, 258, 306, 333, 359, 405, 421, 435, 467, 605, 617, 635, 691, 737, 762, 795, 812, 853, 881, 1130, 1246, 1338, 1697, 2471, 2950, 3371, 3466], "highest_polar_longitudinal_frequency_cm-1": 3493}, "structure": {"cell": {"a": 6.736, "b": 6.946, "c": 7.387, "alpha": 71.78, "beta": 89.44, "gamma": 88.43}, "sites": [["Ca", "2i", 0.1213, 0.2724, 0.4255], ["H", "2i", 0.0139, 0.0438, 0.1546], ["H", "2i", 0.2937, 0.7116, 0.0133], ["H", "2i", 0.3266, 0.9308, 0.8831], ["H", "2i", 0.4658, 0.7404, 0.763], ["Se", "2i", 0.1364, 0.3204, 0.9001], ["Se", "2i", 0.3438, 0.7529, 0.4617], ["O", "2i", 0.0938, 0.579, 0.1493], ["O", "2i", 0.1076, 0.1573, 0.1414], ["O", "2i", 0.1442, 0.1429, 0.7859], ["O", "2i", 0.1904, 0.9155, 0.5214], ["O", "2i", 0.2079, 0.5442, 0.543], ["O", "2i", 0.3953, 0.7989, 0.9346], ["O", "2i", 0.4731, 0.2894, 0.3549]], "relaxed_in": "r²SCAN", "starting_structure": "a calculated one from the Materials Project"}, "ground_state": {"method": "r²SCAN", "program": "dft", "energy_above_hull_meV_per_atom": 0, "magnetic_order": "none"}, "notes_on_the_results": {"notes": ["Of the 3.37 that the ions add to the mean permittivity, 0.55 comes from the vibration at 225 cm⁻¹ (kinetic energy 53% Ca and 44% O) and 0.31 from that at 287 cm⁻¹ (83% O and 13% Se). The lowest vibration that adds 0.1 or more is at 170 cm⁻¹ (77% O and 13% Ca), and adds 0.17. The polar vibrations' mean frequency, weighted by what each adds and taken over inverse squares, is 225 cm⁻¹. That leaves out those under 95 cm⁻¹, which together add only 0.09.", "The lowest optical vibration's kinetic energy is 61% Se and 37% O, and the highest one's 94% H.", "A proton lies in a short hydrogen bond, which harmonic vibrations describe poorly.", "The structure's symmetry forbids piezoelectricity."], "on_the_method": {"known_error": "In our tests against measurements, in r²SCAN, electronic permittivities of main-group and closed-shell compounds were typically 4% too high (65 crystals), and static ones under 20 were 4% off (85, mostly measured at room temperature), but no tested crystal was molecular or hydrogen-bonded."}}, "run_times": {"this_property": ["r²SCAN DFPT Γ-point phonons, permittivity and Born charges with their ground state (28 atoms, 36 k-points, further k-points of its own for the field's response): 1.7 min on 16 vCPUs (Intel Xeon)."]}}